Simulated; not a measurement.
{"formula": "FeAl3", "space_group": "P4_2/mnm", "property": "lattice thermal conductivity", "of": {"temperature_K": 600}, "method": {"name": "the phonons' Boltzmann equation with three-phonon, four-phonon and isotope scattering, and wave-like tunnelling between branches, on forces from r²SCAN", "program": "The DFT code, phono3py 4.13 and FourPhonon 1.3, with our own scripts for the force constants", "known_error": "In our test of r²SCAN near 300 K on 44 crystals that are bonded in three dimensions, it lay typically 13% above single crystals' measured values and 50% above polycrystals', and one in ten was off by a factor of 2."}, "notes": ["The conductivity is a mean over directions, for the perfect lattice as it is at 0 K, whether or not that survives to this temperature.", "The force constants were fitted to the forces in 68 randomly displaced supercells, without the long-range forces of Born charges, for which the crystal's gap in r²SCAN is too narrow.", "The strongest bonds set the cubic forces' share, which says little of a loosely held atom.", "The carriers' medians are weighted by the heat that each mode carries, and that of the free path needn't be the product of the other two. These medians follow whichever modes still carry the heat, so more scattering can raise them.", "Branches are counted from the lowest at each wavevector.", "The phonons' mesh has 567 wavevectors, and a listed mode's share of the heat is that of all its equivalent wavevectors together. The modes nearest Γ also stand for the longer waves that the mesh misses, so their shares, and those of the lowest frequencies, depend on the mesh.", "Tunnelling between branches is in the conductivity, and is left out of the shares of the heat and of the medians.", "The grains' walls are taken to scatter every phonon. The values by axis within one grain have the bulk crystal's tunnelling.", "An element's sites are numbered in the order in which the structure lists them.", "Wavevectors q are in the reciprocal axes of the conventional cell.", "The remaining notes are on the crystal's structure and ground state.", "r²SCAN puts the magnetic metals Cr, Fe and Co too low in energy beside many of their compounds, so one that has been made can seem unstable, most of all where that element is among its competing phases.", "In an intermetallic compound, boride, carbide or silicide of a transition metal, the gap in r²SCAN can be too wide as well as too narrow."], "values": {"conductivity_W_per_m_K": 4.3, "conductivity_by_axis_W_per_m_K": {"a": 4.7, "b": 4.7, "c": 3.6}, "isotopically_pure_conductivity_W_per_m_K": 4.4, "conductivity_in_100_nm_grains_W_per_m_K": 3.4, "conductivity_by_axis_within_one_100_nm_grain_W_per_m_K": {"a": 3.6, "b": 3.6, "c": 2.9}, "frequency_below_which_heat_is_carried_in_100_nm_grains_cm-1": {"50%": 101, "90%": 261}, "percent_of_heat_by_the_lowest_three_branches_in_100_nm_grains": 59, "lattice_thermal_diffusivity_mm2_per_s": 1.7, "isochoric_heat_capacity_MJ_per_m3_K": 2.61, "heat_carriers": {"median_free_path_nm": 21, "median_speed_km_per_s": 4.4, "median_lifetime_ps": 4.1, "percent_of_heat_capacity_that_carries_half_the_heat": 0.66}, "frequency_below_which_heat_is_carried_cm-1": {"50%": 84, "90%": 237}, "percent_of_heat_by_frequency_cm-1": {"0 to 50": 24, "50 to 100": 37, "100 to 150": 14, "150 to 200": 9, "200 to 250": 7, "250 to 300": 4, "over 300": 4}, "percent_of_heat_by_branch": {"1": 25, "2": 20, "3": 24, "4": 2, "5": 1, "6": 1, "7 to 48": 27}, "modes_that_carry_the_most_heat": [{"branch": 3, "at": "q = (1/9, 0, 0)", "equivalent_wavevectors": 4, "frequency_cm-1": 47, "speed_km_per_s": 7.8, "lifetime_ps": 24, "percent_of_heat": 7.2}, {"branch": 3, "at": "q = (1/9, 0, 1/7)", "equivalent_wavevectors": 8, "frequency_cm-1": 75, "speed_km_per_s": 7.6, "lifetime_ps": 6.8, "percent_of_heat": 4.2}, {"branch": 1, "at": "q = (1/9, 0, 0)", "equivalent_wavevectors": 4, "frequency_cm-1": 30, "speed_km_per_s": 5.0, "lifetime_ps": 30, "percent_of_heat": 3.9}, {"branch": 3, "at": "q = (1/9, 1/9, 0)", "equivalent_wavevectors": 4, "frequency_cm-1": 67, "speed_km_per_s": 7.9, "lifetime_ps": 12, "percent_of_heat": 3.2}, {"branch": 2, "at": "q = (1/9, 0, 1/7)", "equivalent_wavevectors": 8, "frequency_cm-1": 50, "speed_km_per_s": 5.0, "lifetime_ps": 9.8, "percent_of_heat": 2.6}, {"branch": 1, "at": "q = (1/9, 0, 1/7)", "equivalent_wavevectors": 8, "frequency_cm-1": 34, "speed_km_per_s": 3.5, "lifetime_ps": 18, "percent_of_heat": 2.4}, {"branch": 3, "at": "q = (1/9, 1/9, 1/7)", "equivalent_wavevectors": 8, "frequency_cm-1": 90, "speed_km_per_s": 7.5, "lifetime_ps": 4.8, "percent_of_heat": 2.4}, {"branch": 2, "at": "q = (1/9, 0, 0)", "equivalent_wavevectors": 4, "frequency_cm-1": 31, "speed_km_per_s": 5.0, "lifetime_ps": 18, "percent_of_heat": 2.4}], "heat_capacity_weighted_anharmonic_linewidth_percent_of_frequency": 2.7, "cubic_forces_at_classical_thermal_displacements_percent_of_harmonic": 18, "four_phonon_percent_of_heat_carrying_phonons_scattering": 9, "tunnelling_percent_of_conductivity": 12}, "structure": {"cell": {"a": 6.239, "c": 6.265}, "sites": [["Fe", "4f", 0.1544, 0.1544, 0], ["Al", "4c", 0, 0.5, 0], ["Al", "8j", 0.344, 0.344, 0.2628]], "relaxed_in": "r²SCAN", "starting_structure": "a calculated one from the Alexandria database"}, "ground_state": {"method": "r²SCAN", "program": "dft", "energy_above_hull_meV_per_atom": 19, "magnetic_order": "none"}, "notes_on_the_results": {"notes": ["The conductivity would be 10% higher without four-phonon scattering, and unchanged in the relaxation-time approximation.", "Our own correction for the longest sound waves, which phono3py's mesh samples poorly, gives 12% of the conductivity.", "Tunnelling isn't calculated again for the mean values without four-phonon scattering, with one isotope of each element and in grains, but is held at 0.51 W/(m K).", "By the fitted force constants, the lowest optical mode at Γ is 107 cm⁻¹, with 100% of its kinetic energy on Al (58% on Al1 and 42% on Al2); and the lowest mode of the waves that double the cell, at R, is 97 cm⁻¹, with 77% of its kinetic energy on Al (41% on Al1 and 36% on Al2) and 23% on Fe.", "A separate calculation of its harmonic spectrum, by frozen waves, found no imaginary mode at its own wavevectors."]}, "run_times": {"this_property": ["Drawing of randomly displaced supercells: 1 s on 4 vCPUs (AMD EPYC).", "r²SCAN single point, 72 runs: from 14 s (48 atoms, 24 k-points) to 2.0 min (80 atoms, 24 k-points) on 16 vCPUs, summing to 37 min.", "phono3py and FourPhonon, phonon Boltzmann transport with three-phonon scattering and randomly sampled four-phonon processes, after a fit of force constants to given forces (16 atoms, 567 three-phonon q-points): 3.7 min on 16 vCPUs (AMD EPYC).", "Together these used 11 vCPU-hours."]}}